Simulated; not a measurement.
{"reaction": "[SiO(OH)₃]⁻ + H₄SiO₄ ⇌ [Si(H₂SiO₄)(OH)₃]⁻ + H₂O", "what": "Exchange of hydroxide, oxide or water for H₄SiO₄, to give Si(IV) with 1 × silicate, at a net charge of −1", "ligand": {"name": "silicate", "as_a_neutral_molecule": "H₄SiO₄", "SMILES_without_its_movable_protons,_and_with_its_donors_numbered": "[O-:1][Si]([O-:2])([O-:3])[O-:4]"}, "about": "An equilibrium in water at 25 °C and infinite dilution, of the sort that decides what wet etches, cleans and polishes dissolve and keep in solution. A complex here has one central atom, and is given in its lowest form found, with whatever number of bound waters that has. Ions and ligands are crossed to fill series, so many of these species would really precipitate, polymerise or react further, or form too slowly to be seen, and none of that is considered.", "series": ["Exchange of hydroxide, oxide or water for H₄SiO₄, to give M(IV) with 1 × silicate, at a net charge of −1", "Exchange of hydroxide, oxide or water for L, with a charge of 0, to give Si(IV) with 1 × L, at a net charge of −1", "Exchange of hydroxide, oxide or water for H₄SiO₄, to give Si(IV) with n × silicate, at a net charge of −1", "Exchange of hydroxide, oxide or water for H₄SiO₄, to give Si(IV) with 1 × silicate, at a net charge of q"], "method": {"solvent": "There are two models of the water, both inside a continuum. The fuller one gives each solute 12 explicit outer waters, beyond any that are bound to its centre. The other has no outer waters. The continuum has no hydrogen bonds, and hydrates small or highly charged ions too weakly, so without outer waters a reaction that neutralises charge is often too favourable by many powers of ten.", "structures": "The learned potential OrbMol-v2, with a cheap continuum and corrections from DFT, searched the number of bound waters, the donors, the protons' places, the shape and the conformation. The lowest forms were then relaxed in B3LYP-D4 by PySCF, in C-PCM water with SMD's radii, with def2-SVP on H to F, def2-TZVP on heavier atoms (less the main groups' f functions), and diffuse functions on N, chalcogens and halogens. They were ranked by their free energy in ωB97M-V, the main method, less 8 kJ/mol for each bound water, which is our estimate of its gain from outer waters. The lowest was given outer waters, as were any close second and any likely form with one or two more bound waters, which may last only among outer ones. The lowest of those was then taken, by that method and the potential's vibrations, or by DFT's own where those were in doubt. It's used in every method. The model with no outer waters uses the form from which that cluster was begun, which needn't be its own lowest. Except under its clusters, a species is described below as it is with no outer waters.", "outer_waters": "The learned potential searched about 250 arrangements of the outer waters on that form, and B3LYP-D4 relaxed the whole of the likeliest cluster in which the solute keeps its protons and ligands. Its vibrations are from one-sided differences of DFT's forces, less the potential's estimate of their anharmonic error. A solute X has the chemical potential of X(H₂O)₁₂, less that of (H₂O)₁₂ at a twelfth of the liquid's concentration. One minimum so stands for the liquid's many arrangements. Bound waters may come off as it relaxes, which leaves more than 12 outer ones, and those further ones are subtracted at water's own chemical potential. The solute's conformation isn't searched again among the waters, so it may keep an inner hydrogen bond that they would really open. A free ligand, or an ion with only water's ligands, usually has the mean of two or three independent searches. Any CCSD(T) value with outer waters is ωB97M-V's, plus what CCSD(T) changes in the reaction without them, in which each proton is for this counted as H₃O⁺ less H₂O. There is none if a species has another form among the waters.", "free_energies": "All methods share the terms for nuclear motion: a rigid rotor with B3LYP-D4's unscaled harmonic vibrations, from differences of its forces, with Grimme's free-rotor entropy for modes under about 100 cm⁻¹. Small imaginary wavenumbers, which waters' nearly free turns often give, count as real. The terms include the spin's multiplicity and the symmetry number, which for a complex and its clusters is that of its donors on the nearest ideal polyhedron, halved if it's chiral and its ligand isn't. A linear complex has the whole molecule's, if that is larger. Other forms, conformers and orbital degeneracy aren't counted. Solutes are at 1 mol/L, and water is the pure liquid.", "energies": "Final energies are single points by PySCF, in the def2-TZVPD basis with density fitting, in SMD's continuum of water at 25 °C, with SMD18's radii for Br and I and at least 2 Å for each metal. Elements past Kr have def2's scalar-relativistic core potentials, and there is no other relativity, no spin–orbit coupling and no counterpoise correction. The second continuum is C-PCM, with 1.2 times the van der Waals radii (1.32 Å for H, and at least 2.4 Å for metals) and no surface tensions. The values in a vacuum are on the same structures. There most ions with two or more negative charges don't bind their last electrons, which only the basis holds in. CCSD(T) is a composite estimate of its basis limit in a vacuum, with ωB97M-V's solvation energy added: Hartree–Fock in quadruple zeta, MP2's correlation extrapolated from triple and quadruple zeta (both by PySCF), and Psi4's DLPNO-CCSD(T) less its local MP2 in triple zeta, with its normal cut-offs, but for a tight one on pairs and looser ones on triples. The bases are jun-cc-pV(n+d)Z for H, B to F and Al to Cl, cc-pwCVnZ for the d block, and aug-cc-pwCVnZ less its highest diffuse shell for the heavier p block, with core potentials from Cu on. The d block's outer cores and the heavier p block's d shells are correlated, and other cores are frozen. On 14 small reactions of ours, the local approximation was 0.014 eV (0.6% of their mean size) from canonical CCSD(T) on average, and at most 0.04 eV (3%), and bound every complex a little too weakly.", "water": "With outer waters, a water molecule's chemical potential is the step from (H₂O)₁₂ to (H₂O)₁₃, by the means of about 16 searches of each. Without them, it's that of one molecule in the continuum, at 55.34 mol/L.", "properties": "Charges, spins and Wiberg's bond orders are of ωB97M-V's orbitals in SMD, in intrinsic atomic orbitals that are built on the free atoms' Hartree–Fock orbitals. The frontier levels are that calculation's too, where the lowest empty one is often a diffuse state, and the dipole is about the centre of mass.", "tests": "Of 464 species that were searched again with twice the starts, 13 came out over 14 kJ/mol lower with outer waters, which is 2.5 powers of ten in a constant, and 13 as much higher. The largest fall was 25 kJ/mol. Of 925 searches of outer waters on ions that had several, 1 ended over 25 kJ/mol above their middle one, or the lower of two. Such a stray is left out, but wouldn't be noticed in a complex with a ligand, which nearly always has only one. In 189 reactions with no outer waters, ωB97M-V/def2-QZVPPD was 2.9 kJ/mol from the main method on average (4.2% of their free energies' mean size). In 189 reactions with no outer waters, ωB97M-V by Psi4 was 0.9 kJ/mol from the main method on average (1.3% of their free energies' mean size).", "runs": "The runs below include those on rival forms, whose warnings needn't apply to the forms that are used."}, "results": [{"model": "with 12 outer waters", "equation": "[SiO(OH)₃]⁻ + H₄SiO₄ ⇌ [Si(H₂SiO₄)(OH)₃]⁻ + H₂O", "known_error": "We found too few measured constants of this sort to check it. As a rough guide, this is the check of our binding constants. Against 553 binding constants that were measured, or follow from measured constants, ωB97M-V's values with 12 outer waters were 2.5 powers of ten off on average (50% of their mean size), with a mean error of +1.8.", "scatter": "Independent searches of one solute's outer waters scatter by about 6 kJ/mol, which here is a standard deviation of about 1.4 in the value.", "log₁₀ K of exchange": {"ωB97M-V": 2.1, "PBE0-D3(BJ)": 2.4, "r²SCAN-D4": 1.8, "CCSD(T)": 2.3}, "agreement": "The 4 methods agree in sign, and span 0.6, or 29% of ωB97M-V's value. They share the structures and the model of the water, whose errors aren't in that spread."}, {"model": "with no outer waters", "equation": "[SiO(OH)₃]⁻ + H₄SiO₄ ⇌ [Si(H₂SiO₄)(OH)₃]⁻ + H₂O", "known_error": "We found too few measured constants of this sort to check it. As a rough guide, this is the check of our binding constants. Against 553 binding constants that were measured, or follow from measured constants, ωB97M-V's values with no outer waters were 9.3 powers of ten off on average (185% of their mean size), with a mean error of +9.3.", "log₁₀ K of exchange": {"ωB97M-V": 3.0, "PBE0-D3(BJ)": 3.5, "r²SCAN-D4": 3.6, "LC-ωPBE-D3(BJ)": 3.4, "CCSD(T)": 3.2}, "agreement": "The 5 methods agree in sign, and span 0.6, or 20% of ωB97M-V's value. They share the structures and the model of the water, whose errors aren't in that spread.", "in_another_continuum": {"ωB97M-V in C-PCM": 4.5}}], "free_energy's_parts_kJ_per_mol": {"ωB97M-V energy in a vacuum": -90.4, "ωB97M-V SMD solvation": 48.6, "B3LYP-D4 nuclear motion, with spin and symmetry": 24.6, "total with no outer waters": -17.2, "ωB97M-V change to the model with outer waters": 5.0, "total with 12 outer waters": -12.2}, "species": [{"species": "[SiO(OH)₃]⁻", "spin": "singlet", "coordination_number": 4, "shape": "tetrahedral", "bonds_to_the_centre": [{"donor": "O", "B3LYP-D4_lengths_Å": [1.571], "ωB97M-V_bond_orders": [1.11]}, {"donor": "OH", "B3LYP-D4_lengths_Å": [1.67, 1.67, 1.68], "ωB97M-V_bond_orders": [0.67, 0.67, 0.66]}], "ωB97M-V_charges_e": {"Si": 1.86, "OH, on average": -0.54, "O": -1.24}, "most_positive_proton": {"on": "O", "ωB97M-V_charge_e": 0.41, "B3LYP-D4_bond_length_Å": 0.968}, "ωB97M-V_levels_eV": {"highest filled": -9.656, "lowest empty": 0.748}, "ωB97M-V_dipole_D": 3.57, "ωB97M-V_SMD_solvation_energy_kJ_per_mol": -329.1, "CCSD_T1_diagnostic": 0.0133, "B3LYP-D4_zero_point_energy_kJ_per_mol": 117.5, "symmetry_number": 3, "searched": {"relaxations by the learned potential": 264, "constitutions ranked by DFT": 7, "forms that DFT began to relax": 6}, "other_forms": [{"form": "[Si(OH)₅]⁻", "spin": "singlet", "shape": "trigonal bipyramidal", "donors": {"OH": 5}, "free_energy_above_it_with_no_outer_waters_kJ_per_mol": {"ωB97M-V": 16.2, "PBE0-D3(BJ)": 18.6, "r²SCAN-D4": 14.7, "LC-ωPBE-D3(BJ)": 17.8}}], "forms_compared_with_outer_waters": {"about": "Each is from its own search, and as DFT left it. Their free energies are by ωB97M-V and the learned potential's vibrations, and are unsure by about 10 kJ/mol. ", "forms": [{"form": "[SiO(OH)₃]⁻", "spin": "singlet", "shape": "tetrahedral", "donors": {"OH": 3, "O": 1}, "free_energy_kJ_per_mol": 0}, {"form": "[Si(OH)₅]⁻", "spin": "singlet", "shape": "trigonal bipyramidal", "donors": {"OH": 5}, "free_energy_kJ_per_mol": 39}]}, "its_clusters_with_outer_waters": [{"hydrogen_bonds_given_to_the_outer_waters": 3, "hydrogen_bonds_taken_from_them": 6, "ωB97M-V_charge_on_them_e": -0.25, "B3LYP-D4_bonds_to_the_centre_Å": {"O": [1.594], "OH": [1.651, 1.658, 1.659]}, "ωB97M-V_chemical_potential_less_that_with_no_outer_waters_kJ_per_mol": -25.1}, {"hydrogen_bonds_given_to_the_outer_waters": 3, "hydrogen_bonds_taken_from_them": 6, "ωB97M-V_charge_on_them_e": -0.25, "B3LYP-D4_bonds_to_the_centre_Å": {"O": [1.597], "OH": [1.651, 1.655, 1.659]}, "ωB97M-V_chemical_potential_less_that_with_no_outer_waters_kJ_per_mol": -25.3}]}, {"species": "H₄SiO₄", "spin": "singlet", "the_ligands'_movable_protons_are_on": {"O": 4}, "most_positive_proton": {"on": "O", "ωB97M-V_charge_e": 0.428, "B3LYP-D4_bond_length_Å": 0.969}, "ωB97M-V_most_negative_donor's_charge_e": -0.92, "ωB97M-V_levels_eV": {"highest filled": -11.719, "lowest empty": 0.585}, "ωB97M-V_dipole_D": 0.04, "ωB97M-V_SMD_solvation_energy_kJ_per_mol": -61.8, "CCSD_T1_diagnostic": 0.011, "B3LYP-D4_zero_point_energy_kJ_per_mol": 146.7, "symmetry_number": 2, "searched": {"relaxations by the learned potential": 176, "constitutions ranked by DFT": 1, "forms that DFT began to relax": 5}, "its_clusters_with_outer_waters": [{"hydrogen_bonds_given_to_the_outer_waters": 4, "hydrogen_bonds_taken_from_them": 5, "ωB97M-V_charge_on_them_e": 0.13, "ωB97M-V_chemical_potential_less_that_with_no_outer_waters_kJ_per_mol": 3.9}, {"hydrogen_bonds_given_to_the_outer_waters": 4, "hydrogen_bonds_taken_from_them": 5, "ωB97M-V_charge_on_them_e": 0.13, "ωB97M-V_chemical_potential_less_that_with_no_outer_waters_kJ_per_mol": 3.7}, {"hydrogen_bonds_given_to_the_outer_waters": 4, "hydrogen_bonds_taken_from_them": 5, "ωB97M-V_charge_on_them_e": 0.12, "ωB97M-V_chemical_potential_less_that_with_no_outer_waters_kJ_per_mol": 6.5}]}, {"species": "[Si(H₂SiO₄)(OH)₃]⁻", "spin": "singlet", "coordination_number": 4, "shape": "tetrahedral", "bonds_to_the_centre": [{"donor": "O of H₂SiO₄", "B3LYP-D4_lengths_Å": [1.632], "ωB97M-V_bond_orders": [0.73]}, {"donor": "OH", "B3LYP-D4_lengths_Å": [1.635, 1.639, 1.641], "ωB97M-V_bond_orders": [0.77, 0.74, 0.74]}], "ωB97M-V_charges_e": {"Si": 1.95, "H₂SiO₄": -1.38, "OH, on average": -0.52}, "the_ligands'_movable_protons_are_on": {"O": 2}, "most_positive_proton": {"on": "O", "ωB97M-V_charge_e": 0.424, "B3LYP-D4_bond_length_Å": 0.969}, "ωB97M-V_levels_eV": {"highest filled": -9.981, "lowest empty": 0.632}, "ωB97M-V_dipole_D": 4.65, "ωB97M-V_SMD_solvation_energy_kJ_per_mol": -311.5, "CCSD_T1_diagnostic": 0.0125, "B3LYP-D4_zero_point_energy_kJ_per_mol": 209.2, "symmetry_number": 3, "searched": {"relaxations by the learned potential": 660, "constitutions ranked by DFT": 37, "forms that DFT began to relax": 9}, "other_forms": [{"form": "[Si(H₃SiO₄)(OH)₄]⁻", "spin": "singlet", "shape": "trigonal bipyramidal", "donors": {"O of H₃SiO₄": 1, "OH": 4}, "the_ligands'_movable_protons_are_on": {"O": 3}, "free_energy_above_it_with_no_outer_waters_kJ_per_mol": {"ωB97M-V": 13.7, "PBE0-D3(BJ)": 18.5, "r²SCAN-D4": 15.0, "LC-ωPBE-D3(BJ)": 16.9}}], "B3LYP-D4_harmonic_wavenumbers_cm⁻¹": "33 42 159 178 189 203 222 254 267 295 312 345 350 374 382 413 459 643 767 794 802 812 838 847 878 896 908 936 990 1022 1252 2854 3807 3814 3814 3818", "B3LYP-D4_atoms_Å": "Si 0.000 0.000 0.000; O -1.776 -1.572 -2.239; Si -1.114 -2.524 -1.166; O -0.202 -1.616 -0.096; O -0.128 -3.710 -1.786; O -2.125 -3.352 -0.146; O -0.596 0.458 1.456; O 1.579 0.448 0.018; O -0.778 0.661 -1.277; H 0.396 -3.465 -2.563; H -2.736 -3.981 -0.555; H -0.408 1.354 1.774; H 2.064 0.440 -0.820; H -1.260 -0.074 -1.788", "forms_compared_with_outer_waters": {"about": "Each is from its own search, and as DFT left it. Their free energies are by ωB97M-V and the learned potential's vibrations, and are unsure by about 10 kJ/mol. ", "forms": [{"form": "[Si(H₂SiO₄)(OH)₃]⁻", "spin": "singlet", "shape": "tetrahedral", "donors": {"O of H₂SiO₄": 1, "OH": 3}, "the_ligands'_movable_protons_are_on": {"O": 2}, "free_energy_kJ_per_mol": 0}, {"form": "[Si(H₃SiO₄)(OH)₄]⁻", "spin": "singlet", "shape": "trigonal bipyramidal", "donors": {"O of H₃SiO₄": 1, "OH": 4}, "the_ligands'_movable_protons_are_on": {"O": 3}, "free_energy_kJ_per_mol": 47}]}, "its_clusters_with_outer_waters": [{"hydrogen_bonds_given_to_the_outer_waters": 5, "hydrogen_bonds_taken_from_them": 7, "ωB97M-V_charge_on_them_e": -0.09, "B3LYP-D4_bonds_to_the_centre_Å": {"O of H₂SiO₄": [1.616], "OH": [1.632, 1.634, 1.648]}, "ωB97M-V_chemical_potential_less_that_with_no_outer_waters_kJ_per_mol": -24.5}], "the_first_cluster's_B3LYP-D4_atoms_Å": "Si 0.000 0.000 0.000; O -2.511 -2.099 -1.864; Si -1.124 -2.647 -1.295; O -0.341 -1.538 -0.362; O -0.094 -3.110 -2.510; O -1.261 -3.953 -0.304; O -0.584 0.281 1.498; O 1.608 0.292 0.008; O -0.661 1.011 -1.121; H -0.017 -2.491 -3.287; H -1.770 -4.714 -0.679; H -0.375 1.170 1.914; H 2.122 0.137 -0.836; H -1.632 0.885 -1.305; O -2.787 -1.735 -4.482; H -3.318 -0.932 -4.586; H -2.707 -1.869 -3.491; O -3.232 0.341 -1.436; H -3.014 -0.637 -1.619; H -3.768 0.653 -2.179; O -2.719 -5.888 -1.616; H -2.135 -5.857 -2.408; H -3.450 -5.256 -1.818; O -3.371 0.996 1.252; H -3.481 0.766 0.301; H -2.492 0.626 1.472; O 2.226 2.873 0.902; H 2.176 3.461 0.132; H 2.089 1.969 0.538; O -0.055 -1.460 -4.642; H 0.170 -0.560 -4.316; H -1.039 -1.465 -4.721; O 2.848 -0.089 -2.326; H 3.648 0.450 -2.417; H 2.168 0.353 -2.890; O -4.530 -3.818 -1.993; H -3.792 -3.140 -1.950; H -4.887 -3.743 -2.890; O 0.638 0.988 -3.536; H 0.120 1.106 -2.702; H 0.613 1.840 -3.997; O -0.085 2.708 2.448; H -0.850 3.152 2.012; H 0.710 2.933 1.910; O -2.438 3.599 1.275; H -2.316 3.870 0.353; H -2.840 2.695 1.223; O -0.846 -5.515 -3.657; H -0.534 -4.649 -3.298; H -1.235 -5.302 -4.519"}], "run_times": ["a search by a learned potential (OrbMol-v2, with a cheap continuum), with single points by B3LYP-D4 in C-PCM water in PySCF, 3 runs (3 to 11 atoms): 18 to 79 s each on 8 vCPUs (AMD EPYC).", "relaxation of the likeliest forms by B3LYP-D4 in C-PCM water, in PySCF, 3 runs (3 to 11 atoms): 17 to 200 s each on 4 vCPUs (AMD EPYC).", "a search by a learned potential (OrbMol-v2, with a cheap continuum), with single points and forces by B3LYP-D4 in C-PCM water in PySCF (14 atoms): 115 s on 8 vCPUs (AMD EPYC).", "vibrations by B3LYP-D4 in C-PCM water, in PySCF, 4 runs (3 to 11 atoms): 5 to 208 s each on 4 vCPUs (AMD EPYC).", "def2-TZVPD single points in PySCF, in four functionals in SMD water, and in ωB97M-V also in C-PCM and a vacuum, 12 runs (3 to 17 atoms): 11 to 389 s each on 4 vCPUs (AMD EPYC, Intel Xeon).", "a search for forms with more bound waters by a learned potential (OrbMol-v2, with a cheap continuum), with single points by B3LYP-D4 in C-PCM water in PySCF, 2 runs (14 to 20 atoms): 29 to 51 s each on 8 vCPUs (AMD EPYC, Intel Xeon).", "a search of outer waters by a learned potential (OrbMol-v2, with a cheap continuum), 9 runs (44 to 53 atoms): 667 to 1,015 s each on 32 vCPUs (AMD EPYC, Intel Xeon).", "relaxation with outer waters by B3LYP-D4 in C-PCM water, in PySCF, 9 runs (44 to 53 atoms): 342 to 980 s each on 16 vCPUs (AMD EPYC).", "def2-TZVPD single points in PySCF, in three functionals in SMD water, 8 runs (44 to 50 atoms): 561 to 784 s each on 16 vCPUs (AMD EPYC, Intel Xeon).", "vibrations with outer waters by B3LYP-D4 in C-PCM water, in PySCF, 7 runs (44 to 50 atoms): 1,294 to 1,765 s each on 32 vCPUs (AMD EPYC, Intel Xeon).", "a search by a learned potential (OrbMol-v2, with a cheap continuum), with single points by B3LYP-D4 in C-PCM water in PySCF (20 atoms): 135 s on 16 vCPUs (AMD EPYC).", "relaxation of the likeliest forms by B3LYP-D4 in C-PCM water, in PySCF (17 atoms): 300 s on 8 vCPUs (AMD EPYC).", "a search by a learned potential (OrbMol-v2, with a cheap continuum), with single points and forces by B3LYP-D4 in C-PCM water in PySCF, 2 runs (20 atoms): 204 to 225 s each on 16 vCPUs (AMD EPYC).", "vibrations by B3LYP-D4 in C-PCM water, in PySCF, 2 runs (14 to 17 atoms): 212 to 305 s each on 16 vCPUs (AMD EPYC).", "def2-TZVPD single points in PySCF, in three functionals in SMD water (53 atoms): 772 s on 32 vCPUs (AMD EPYC)."]}